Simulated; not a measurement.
{"what": "the O 1s XPS line, atom by atom", "series": ["the O 1s line in this stack, by the atom's bonds and depth, with typical atoms of the commonest and the most unlike bondings", "the O 1s line of O in each bonding at an interface, from that of the amorphous SiO₂ there, by the stack"], "stack": "SiO₂ on 4H-SiC(11-20)", "model": "The clean cell has 247 atoms and is 10.7 × 10.1 Å in the plane. It repeats 15 Å of 4H-SiC and 11 Å of amorphous SiO₂, with no vacuum. In the plane the 4H-SiC has r²SCAN's lattice constant (a = 3.078 Å). The film is one small, fully bonded network of about 2.2 g/cm³, which stands in for the glass. Interface 1 has seven Si–O, four C–Si and three C–O bonds to the film. Interface 2 has seven Si–O, five C–Si and two C–O bonds to the film. The cell is one of 48 networks that were annealed by switching bonds under a model of springs, with four H atoms on chosen sorts of site. The learned potential PET-MAD relaxed the lowest, and r²SCAN chose among eight for a low energy, a clean gap, a small field in the channel and a usual density. The cell was aged until 47 anneals and pushes with PET-MAD proposed nothing that r²SCAN put 0.01 eV lower. r²SCAN then relaxed its atoms and its period. A real interface has many local structures, and this is only one.", "method": "XPS binding energies by ΔSCF in VASP 6.6.1, with plane waves to 420 eV and PAW potentials, in the screened hybrid HSE06, the meta-GGA r²SCAN and the GGA PBEsol, each self-consistent. A binding energy is the total energy with one core electron taken from one atom, less the ground state's, with the atoms held. The valence electrons relax about the hole. The hole is spherical and has no spin, and the other core electrons are frozen, so there are no multiplets, spin–orbit splittings, satellites or widths. The structures were relaxed beforehand in our DFT code's HSE06. The runs have the one k-point (¼, ¼, ¼). The electron leaves the cell, and the hole's periodic images are removed by this study's own solution of Komsa and Pasquarello's model, with the layers' calculated optical permittivities. That leaves a lone hole at its nearest interface, with the thick layer on each side going on for ever, and with any layer of under 8.5 Å between them as it is. No layer has free carriers. The PAW files are C, H, O and Si_GW. VASP's warning from BRMIX comes once, as a charged cell's run starts from neutral atoms' densities, and is harmless there. Where mixing didn't settle, a run went on by direct minimisation, and any error from FEXCP is that first try's.", "known_errors": "Against measurements, this study's HSE06 values (r²SCAN's at metals) were off on average by 0.32 eV (28.4%) in 55 shifts of atoms at interfaces or defects (with the right sign in 50 of the 51 of 0.3 eV or more), 0.33 eV (12.1%) in 16 shifts between layers (with the right sign in 16 of the 16 of 0.3 eV or more) and 0.42 eV (42% of a typical shift of 1 eV) in 38 lines counted from another element's or from a metal's Fermi level. Our marks are 25% with nine right signs in ten for each of the first two groups, and 0.5 eV for the third. By those, the first misses. Without GeO₂'s values, whose miss led us to change Ge's PAW file, the first group was 0.29 eV (26.6%) off, and the first misses. 49 more measured values have no calculated one. A measured peak's assignment to a bonding is itself often inferred, and some were measured on another shell, as Ga's and Ge's 3d. Of the shifts in the first two groups, O's 12 were 0.50 eV (32.1%) off. As a test of the frozen core, HSE06's shifts between gas molecules were set against all-electron ΔSCF in PySCF: O 1s was, on average over 15 shifts, 0.02 eV (1%) off. In r²SCAN, a cell of twice the area moved six shifts in three clean stacks by up to 0.04 eV (4% of a shift of 1 eV), and a 4 × 4 mesh of k-points by up to 0.01. A shift between two layers includes this model's interface dipole. Its error can only be judged from the band offsets, which have the functional's own error too.", "conventions": "A shift is positive where the binding energy is higher, and counts from a layer's mean line in the clean stack: O 1s from that of the amorphous SiO₂. A mean line is that of the layer's regular inner atoms, with their mean initial state and the mean screening of up to three of them. A shift's initial-state part is that of the core's Kohn–Sham level in the ground state, and its final-state part is the rest, which comes from how the hole is screened. Each binding energy is calculated as a difference from the same line in a gas, and put on an absolute scale by the measured O 1s at 539.9 eV in H₂O (as given in Huang, J. Chem. Theory Comput., 20, 7990, 2024). A shift uses no measured value. The valence edge of 4H-SiC is its bulk's, at the layer's middle in the clean stack, in each functional's own bands, and a crystal's includes spin–orbit coupling. Its distance from this cell's last filled level is our DFT code's, with r²SCAN's for PBEsol. A measurement from the Fermi level is higher by that level's height over the edge. An IAO charge is an atom's charge in our DFT code's intrinsic atomic orbitals, in HSE06, without the hole. Atoms keep their numbers in the clean stack. A depth counts from the plane that divides two layers, which an interface's own atoms can lie on either side of. Both interfaces are 4H-SiC(11-20) under SiO₂.", "mean_lines": [{"line": "O 1s", "layer": "amorphous SiO₂", "inner_atoms": 26, "of_which_a_hole_counts_in_the_mean": 3, "shift_eV": "the zero", "O 1s binding energy from the valence edge of 4H-SiC, eV": {"HSE06": 530.8, "r²SCAN": 531.32, "PBEsol": 531.57}, "standard_deviation_of_their_initial_state_shifts_in_PBEsol_eV": 0.13, "slope_of_the_layer's_initial_state_shifts_along_z_in_PBEsol_eV_per_nm": -0.17, "part of the line that is screening by the other layers, in the continuum model, eV": -0.19}], "atoms_with_a_hole": [{"atom": "O243", "place": "0.6 Å into the amorphous SiO₂ from interface 1", "bonds_angstrom": {"Si155": 1.645, "Si168": 1.653}, "bond_angles_degrees": [123], "iao_charge": -0.89, "O 1s shift, eV": {"HSE06": -0.78, "r²SCAN": -0.78, "PBEsol": -0.8}, "parts_of_PBEsol's_shift_eV": {"initial_state": 0.09, "final_state": -0.89}}, {"atom": "O201", "place": "4.1 Å into the amorphous SiO₂ from interface 1", "bonds_angstrom": {"Si170": 1.608, "Si183": 1.618}, "bond_angles_degrees": [130], "iao_charge": -0.93, "O 1s shift, eV": {"HSE06": -0.15, "r²SCAN": -0.16, "PBEsol": -0.16}, "parts_of_PBEsol's_shift_eV": {"initial_state": -0.09, "final_state": -0.07}}, {"atom": "O203", "place": "4.9 Å into the amorphous SiO₂ from interface 1", "bonds_angstrom": {"Si184": 1.604, "Si183": 1.605}, "bond_angles_degrees": [139], "iao_charge": -0.92, "O 1s shift, eV": {"HSE06": 0.18, "r²SCAN": 0.18, "PBEsol": 0.19}, "parts_of_PBEsol's_shift_eV": {"initial_state": 0.14, "final_state": 0.05}}, {"atom": "O212", "place": "5.4 Å into the amorphous SiO₂ from interface 2", "bonds_angstrom": {"Si171": 1.607, "Si184": 1.611}, "bond_angles_degrees": [126], "iao_charge": -0.92, "O 1s shift, eV": {"HSE06": -0.01, "r²SCAN": -0.02, "PBEsol": 0.0}, "parts_of_PBEsol's_shift_eV": {"initial_state": -0.02, "final_state": 0.02}}, {"atom": "O199", "place": "0.6 Å into the amorphous SiO₂ from interface 2", "bonds_angstrom": {"C6": 1.465, "Si175": 1.65}, "bond_angles_degrees": [117], "iao_charge": -0.65, "O 1s shift, eV": {"HSE06": -0.8, "r²SCAN": -0.83, "PBEsol": -0.77}, "parts_of_PBEsol's_shift_eV": {"initial_state": 0.4, "final_state": -1.17}}], "agreement_of_the_functionals_on_those_shifts": {"margin": 0.1, "all methods": {"on_each_atom's_sign": {"agree": 4, "disagree": 0, "too_close_to_tell": 1}, "on_each_pair's_order": {"agree": 9, "disagree": 0, "too_close_to_tell": 1}}, "r²SCAN against HSE06": {"on_each_atom's_sign": {"agree": 4, "disagree": 0, "too_close_to_tell": 1}, "on_each_pair's_order": {"agree": 9, "disagree": 0, "too_close_to_tell": 1}, "mean_difference": -0.01, "mean_absolute_difference_as_percent_of_the_mean_size": 2.6, "mean_absolute_difference_in_changes_between_atoms_as_percent_of_their_mean_size": 2.6}, "PBEsol against HSE06": {"on_each_atom's_sign": {"agree": 4, "disagree": 0, "too_close_to_tell": 1}, "on_each_pair's_order": {"agree": 9, "disagree": 0, "too_close_to_tell": 1}, "mean_difference": 0.004, "mean_absolute_difference_as_percent_of_the_mean_size": 4.2, "mean_absolute_difference_in_changes_between_atoms_as_percent_of_their_mean_size": 4.4}}, "PBEsol's initial-state shifts of all the O atoms, with no hole": [{"layer": "amorphous SiO₂", "bonded_to": "one C and one Si", "atoms": 5, "mean_eV": 0.44, "range_eV": [0.36, 0.59]}, {"layer": "amorphous SiO₂", "bonded_to": "two Si", "atoms": 52, "mean_eV": 0.06, "range_eV": [-0.25, 0.47]}], "median minutes for one hole on 32 CPUs, with each functional starting from the last one's orbitals": {"PBEsol": 1.7, "r²SCAN": 2.5, "HSE06": 11.6}, "run_times": ["single points of the ground state in VASP, in PBEsol, then r²SCAN, then HSE06 (247 atoms): 1,082 s on 32 vCPUs (AMD EPYC).", "single points with a core hole in VASP, in PBEsol, then r²SCAN, then HSE06, 5 runs (247 atoms): 742 to 1,293 s each on 32 vCPUs (AMD EPYC, Intel Xeon)."]}